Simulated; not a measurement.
{"formula": "CsMgRhCl6", "space_group": "P312", "property": "refractive index and optical absorption", "method": {"name": "r²SCAN+rVV10 by independent particles, moved to HSE06's gap, without excitons, local fields, phonons or spin–orbit coupling", "program": "dft", "known_error": "In our tests on 54 crystals with direct gaps over 1.2 eV, it missed the refractive index measured below the gap by 3% on average, while Abbe numbers were about a quarter too high, and absorption near the edge was often only half the measured."}, "notes": ["If this gap lies between the filled and the empty d levels of Rh, excitations within that shell can absorb light far below it.", "The onsets share the error of HSE06's gap. In our tests on 13 compounds of Ru, Rh or Os without moments, to which it gave under 2.3 eV, HSE06's gap was always wider than the measured one, by 0.35 eV on average.", "Coordinates of k are in the reciprocal axes of the conventional cell.", "The remaining notes are on the crystal's structure and ground state.", "In our tests on compounds of Rh, Ir, Pd, Pt or Au with oxygen or a halogen, the gap in r²SCAN+rVV10 was typically 30 to 50% narrower than HSE06's, which may itself be too wide."], "structure": {"cell": {"a": 6.232, "c": 7.85}, "sites": [["Cs", "1a", 0, 0, 0], ["Mg", "1d", "1/3", "2/3", 0.5], ["Rh", "1f", "2/3", "1/3", 0.5], ["Cl", "6l", 0.3688, 0.0169, 0.3266]], "relaxed_in": "r²SCAN+rVV10", "starting_structure": "a calculated one from the Alexandria database"}, "values": {"refractive_index_at_long_wavelengths": 1.77, "electronic_permittivity": 3.14, "refractive_index_at_589_nm": 1.82, "refractive_index_at_589_nm_by_polarisation": {"across c": 1.83, "along c": 1.8}, "birefringence_at_long_wavelengths": 0.019, "birefringence_at_589_nm": 0.028, "abbe_number": 21, "onset_of_direct_absorption_at_1_per_μm_eV": 3.66, "onset_above_band_gap_eV": 0.02, "onset_of_direct_absorption_at_10_per_μm_eV": 3.74, "direct_absorption_at_589_nm_per_μm": 0, "efficiency_of_an_ideal_solar_cell_0.5_μm_thick_by_direct_absorption_percent": 0.7}, "ground_state": {"method": "r²SCAN+rVV10", "program": "dft", "energy_above_hull_meV_per_atom": 43, "magnetic_order": "none"}, "notes_on_the_results": {"notes": ["Every transition is moved up by 1.34 eV, which makes the least direct gap 3.66 eV, as in HSE06. That is also its band gap, to within 0.02 eV.", "The transition across r²SCAN+rVV10's least direct gap, at a point near k = (0.22, 0.22, 0.31), is weak: its Kane energy 2|p|²/m is 0.02 eV, as a mean over polarisations (0.02 across c and 0.00 along c). The first transition at that point whose mean Kane energy is 1 eV or more lies 2.94 eV higher. But absorption is strong just above that gap, so the transition across the least direct gap doesn't describe the edge.", "Up to 11 eV, the mean ε₂, smoothed by 0.1 eV, has 5 peaks, of which the lowest in energy and the most prominent are 1.1 at 3.8 eV, 2.2 at 5.0 eV, 5.0 at 5.5 eV and 5.2 at 6.8 eV."]}, "run_times": {"this_property": ["HSE06 single point with band energies (9 atoms, 48 k-points, bands at 4 k-points): 25 s on 16 vCPUs (Intel Xeon).", "r²SCAN+rVV10 single point with independent-particle optics (9 atoms, 81 k-points, 91 bands, k·p interpolation between the k-points): 23 s on 4 vCPUs (AMD EPYC).", "r²SCAN+rVV10 single point with independent-particle optics (9 atoms, 81 k-points, 1 k-point for the optics, 23 empty bands): 18 s on 4 vCPUs (AMD EPYC).", "Together these used 9.4 vCPU-minutes."]}}